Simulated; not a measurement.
{"formula": "CaSb2Te4", "space_group": "R-3m", "property": "Mössbauer parameters", "of": {"nucleus": "121Sb"}, "method": {"name": "r²SCAN+rVV10", "program": "dft", "known_error": "In our tests its isomer shifts missed 16 measured ones by 0.5 mm/s on average, and its quadrupole couplings missed 83 measured ones of various elements, three of them Sb's, by 10% in the median."}, "notes": ["The parameters are for atoms at rest. Velocities are for the γ ray of 37.13 keV. The coupling is eQVzz, for the ground level's tabulated quadrupole moment Q of −543 mb (Stone, IAEA, INDC(NDS)-0833, 2021).", "The isomer shift is against InSb, from the density at the nucleus by a straight line that is fitted to the measured shifts of 16 sites. In our tests that line put InSb itself at +0.47 mm/s, and not at zero. How well it ranks similar crystals hasn't been tested.", "Spin–orbit coupling is left out, which can move the gradients at and beside Sb and Te. In our tests it moved some heavy elements' by next to nothing, and Bi's in Bi₂Se₃ by over half.", "The remaining notes are on the crystal's structure and ground state.", "The ground state's two gaps alone don't show whether spin–orbit coupling has inverted the bands.", "Without spin–orbit coupling, a narrow gap in r²SCAN+rVV10 of a compound of Sb, Te, Hg or Tl can be too wide as well as too narrow.", "With spin–orbit coupling a gap in r²SCAN+rVV10 is usually too narrow, unless the bands are inverted, so it needn't be nearer the real one than the gap without."], "values": {"sites": {"Sb": {"isomer_shift_mm_per_s": -6.72, "quadrupole_coupling_mm_per_s": -0.31, "Vzz_1e21_V_per_m2": 0.71, "asymmetry": 0, "Vzz_axis": "along c"}}}, "structure": {"cell": {"a": 4.341, "c": 42.361}, "sites": [["Ca", "3a", 0, 0, 0], ["Sb", "6c", 0, 0, 0.4254], ["Te", "6c", 0, 0, 0.1309], ["Te", "6c", 0, 0, 0.2885]], "relaxed_in": "r²SCAN+rVV10", "starting_structure": "a calculated one, made by putting other elements into a structure from the Materials Project or the Crystallography Open Database and relaxing it with the learned potential PET-OMat"}, "ground_state": {"method": "r²SCAN+rVV10", "program": "dft", "energy_above_hull_meV_per_atom": 39, "magnetic_order": "none"}, "notes_on_the_results": {"notes": ["By Löwdin's projections, Sb's valence shell holds 1.95 s and 2.67 p electrons, of which the p orbital along the axis of Vzz holds 0.88 electrons, and the two across it 0.89 each on average. These counts move charge from anions to cations, so they compare only between sites with like neighbours, and to about 0.03 electron. In our tests an imbalance of under 0.2 electron followed the gradient poorly. In a few test crystals an s electron was worth about −19 mm/s of shift, and a p electron +1."]}, "run_times": {"this_property": ["r²SCAN+rVV10 single point with electric field gradients (7 atoms, 196 k-points): 12 s on 4 vCPUs (AMD EPYC).", "r²SCAN+rVV10 single point (7 atoms, 196 k-points): 20 s on 4 vCPUs (AMD EPYC).", "Together these used 2.1 vCPU-minutes."]}}